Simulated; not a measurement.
{"formula": "MnNi6Rh2", "space_group": "C2/m", "property": "relaxed structure and formation energy", "method": {"name": "r²SCAN", "program": "dft", "known_error": "On magnetic metals in our tests, it missed measured formation enthalpies by 0.08 eV per atom and volumes by 2% on average. Its competing phases and elements may have used any of our builds. Put on one zero, their energies agreed within 0.13 meV per atom in nine of ten, but about one magnetic run in fifty ended in another state."}, "notes": ["A learned potential took the relaxation's first steps, and DFT finished it. No distortion of lower symmetry was looked for, except any that an order of spins or orbitals brings, so the crystal may be unstable against one.", "The hull is built from a list of measured and predicted phases of these elements, in the same method. Most of those were relaxed by a learned potential and then loosely by DFT, which in a few left the potential's cell as it was.", "In our tests the cohesive energies of 22 transition metals missed by 0.4 eV per atom on average, and a compound carries its elements' errors in proportion.", "The states at the Fermi level are averaged over about 0.1 eV.", "A label such as Ni1 counts that element's sites, in the structure's order.", "The formation energy is relative to antiferromagnetic δ-Mn (lower in r²SCAN than its usual form), ferromagnetic fcc Ni and fcc Rh.", "Our list of phases has no other structure of this formula, so none was compared.", "r²SCAN can give a metal moments that are too large, or that the real one lacks, and can choose the wrong order."], "structure": {"cell": {"a": 10.888, "b": 3.563, "c": 5.729, "beta": 108.51}, "sites": [["Mn", "2a", 0, 0, 0], ["Ni", "4i", 0.1162, 0, 0.6728], ["Ni", "4i", 0.2244, 0, 0.3308], ["Ni", "4i", 0.3285, 0, 0.0022], ["Rh", "4i", 0.4403, 0, 0.6629]], "relaxed_in": "r²SCAN", "before_relaxation": {"source": "a calculated one from the Alexandria database", "space_group": "C2/m", "cell": {"a": 10.974, "b": 3.592, "c": 5.754, "beta": 108.64}, "sites": [["Mn", "2a", 0, 0, 0], ["Ni", "4i", 0.116, 0, 0.6756], ["Ni", "4i", 0.2242, 0, 0.3316], ["Ni", "4i", 0.33, 0, 0.0008], ["Rh", "4i", 0.443, 0, 0.6681]]}}, "values": {"formation_energy_eV_per_atom": -0.057, "energy_above_hull_meV_per_atom": 40, "cohesive_energy_eV_per_atom": 4.73, "band_gap_eV": 0.0, "states_at_fermi_level_per_eV_per_atom": 0.99, "unenhanced_sommerfeld_coefficient_mJ_per_K2_per_mol_of_atoms": 2.33, "density_g_per_cm3": 9.66, "volume_Å3_per_atom": 11.71, "magnetic_order": "ferromagnetic", "kind_of_order_is_decided_in_this_method": true, "net_moment_μB_per_formula_unit": 9.62, "dimensions_of_bonding": 3, "is_polar": false, "nearest_neighbours_Å": {"Ni–Ni": 2.46, "Ni–Rh": 2.51, "Mn–Rh": 2.56}, "neighbours": {"Mn": "4 Rh at 2.56 Å and 8 Ni (4 at 2.57 and 4 at 2.58 Å) [cuboctahedron]", "Ni1": "7 Ni at 2.48 to 2.67 Å, 4 Rh (2 at 2.55 and 2 at 2.60 Å) and 1 Mn at 2.57 Å [cuboctahedron]", "Ni2": "8 Ni at 2.49 to 2.59 Å, 3 Rh (1 at 2.51 and 2 at 2.54 Å) and 1 Mn at 2.57 Å [cuboctahedron]", "Ni3": "8 Ni at 2.46 to 2.54 Å, 2 Mn at 2.58 Å and 2 Rh at 2.60 and 2.64 Å [cuboctahedron]", "Rh": "9 Ni at 2.51 to 2.64 Å, 2 Mn at 2.56 Å and 1 Rh at 2.59 Å [cuboctahedron]"}, "shortest_distances_of_other_pairs_Å": {"Mn–Mn": 3.56}, "lowest_mixture_of_other_formulas": [{"formula": "Ni", "share_of_atoms": 0.429}, {"formula": "MnNi3", "space_group": "Pm-3m", "share_of_atoms": 0.318, "formation_energy_eV_per_atom": -0.203, "structure_is_from": "the Materials Project"}, {"formula": "MnRh7", "space_group": "Fm-3m", "share_of_atoms": 0.254, "formation_energy_eV_per_atom": -0.129, "structure_is_by_analogy": true}], "energy_above_that_mixture_meV_per_atom": 40}, "run_times": {"relaxation_and_ground_state": ["The learned potential PET-OMat, first guess at the structure, which DFT may not use (9 atoms): 7 s on 4 vCPUs (AMD EPYC).", "r²SCAN single point (9 atoms, 108 k-points, spin-polarised): 14 s on 4 vCPUs (AMD EPYC).", "r²SCAN single point, 16 runs (spin-polarised): from 7 s (9 atoms, 432 k-points, light settings) to 90 s (36 atoms, 140 k-points, light settings) on 16 vCPUs, summing to 7.7 min.", "r²SCAN relaxation, 3 runs (spin-polarised, 5 steps): from 26 s (9 atoms, 432 k-points) to 67 s (36 atoms, 108 k-points) on 16 vCPUs (AMD EPYC), summing to 2.0 min.", "r²SCAN single point (18 atoms, 216 k-points, spin-polarised, light settings): 21 min on 16 vCPUs (AMD EPYC).", "r²SCAN single point with band energies, 2 runs (9 atoms, 972 k-points, bands at 293 k-points, spin-polarised): 31 to 45 s each on 16 vCPUs (AMD EPYC).", "Together these used 8.5 vCPU-hours."]}}